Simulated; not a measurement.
{"formula": "ZrNi5", "space_group": "F-43m", "property": "sound speeds, the Debye temperature, and rough estimates of the thermal conductivity", "method": {"name": "Christoffel's equation for sound, starting from the crystal as relaxed in RPBE", "program": "dft", "run_in": "RPBE", "by_quantity": ["Debye temperature, longitudinal speed of sound, transverse speed of sound: RPBE, from the elastic constants"], "in_general": "The elastic constants, from strained cells in the ground state's own method, give the speeds and the Debye temperature. Cahill's model gives the conductivity of a glass, and Slack's formula a rough one for the crystal, with no scattering calculated and the anharmonicity guessed from Poisson's ratio. In our test on 51 measured crystals, with r²SCAN's elastic constants, Slack's was typically off by a factor of 2.6, either way. The ground state's own program gives the stresses. Our own scripts fit the elastic constants to them, and apply the published formulas."}, "values": {"longitudinal_sound_speed_of_a_polycrystal_in_km/s": 5.78, "shear_sound_speed_of_a_polycrystal_in_km/s": 3.15, "Debye_mean_of_the_sound_speeds_in_km/s": 3.51, "highest_sound_speed_in_any_direction_in_km/s": 5.88, "lowest_sound_speed_in_any_direction_in_km/s": 2.96, "acoustic_impedance_of_a_polycrystal_in_MRayl": 47.8, "Debye_temperature_from_the_elastic_constants_in_K": 445, "least_lattice_thermal_conductivity_at_300_K_by_Cahill's_model_in_W/(m_K)": 1.06, "lattice_thermal_conductivity_at_300_K_by_Slack's_formula_in_W/(m_K)": null}, "structure": {"cell": {"a": 6.763}, "sites": [["Zr", "4a", 0, 0, 0], ["Ni", "4c", 0.25, 0.25, 0.25], ["Ni", "16e", 0.624, 0.624, 0.624]], "relaxed_in": "RPBE", "starting_structure": "a calculated one from the Materials Project"}, "notes_on_the_results": {"notes": ["Sound, from the elastic constants by the DFT code's RPBE: in a polycrystal 5.78 km/s lengthwise and 3.15 in shear, from a bulk modulus of 167 GPa, a shear modulus of 81.7 GPa and a density of 8.26 g/cm³. Its acoustic impedance is 47.8 MRayl.", "The three waves' speeds in km/s are 5.65, 3.27 and 3.27 along a. Over all directions they range from 2.96 to 5.88.", "Debye temperature: 445 K, from a mean speed of 3.51 km/s, which is over the single crystal's directions and weights the slowest waves most.", "Cahill's model gives 1.06 W/(m K) at 300 K for the conductivity that its lattice would have as a glass, which is roughly the least that it could have.", "In RPBE it is a metal, whose electrons carry and scatter heat, so Slack's estimate is left out."]}, "run_times": {"this_calculation": ["RPBE relaxation in a fixed cell for the elastic constants, 3 runs (6 atoms, 14×14×14 k-mesh, spin-polarised): from 53 s (3 steps) to 4.2 min (4 steps) on 16 vCPUs, summing to 7.5 min."]}}